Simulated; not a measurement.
{"formula": "Rb2B10O14(OH)4·H2O", "space_group": "P-1", "property": "Bader charges", "method": {"name": "r²SCAN, with Bader's analysis of the density", "program": "our DFT code", "known_error": "In our tests on over 100 crystals, our DFT code's and VASP's mean charges of an element differed by 0.01 e in the median, and by about 0.3 e at most, in perchlorates, where our DFT code's match a calculation with all the electrons."}, "notes": ["Sites are numbered by element in the order of the structure's list, and are given only where an element's atoms differ by 0.05 e or more.", "A Bader charge is not an oxidation state: in a salt it's usually smaller, and in an alloy it also counts how the atoms share the space.", "Our own script averages the atoms' charges, and gives any maximum of the density on a bond between two like atoms of a non-metal or metalloid to those atoms.", "The remaining notes are on the crystal's structure and ground state.", "The gap in r²SCAN is typically 20 to 30% too narrow, by our tests."], "caution": "The crystal's structure or ground state is in some doubt; see the notes after the results.", "values": {"mean_charges_e": {"Rb": 0.91, "H": 0.64, "B": 2.43, "O": -1.58}, "charges_of_unlike_sites_e": {"O1": -1.64, "O2": -1.63, "O3": -1.48, "O4": -1.61, "O5": -1.28, "O6": -1.63, "O7": -1.48, "O8": -1.64, "O9": -1.65, "O10": -1.44, "O11": -1.63, "O12": -1.64, "O13": -1.63, "O14": -1.64, "O15": -1.64, "O16": -1.63, "O17": -1.64, "O18": -1.62, "O19": -1.45}, "mean_basin_volumes_Å3": {"Rb": 27.4, "H": 1.8, "B": 1.4, "O": 16.6}}, "structure": {"cell": {"a": 7.602, "b": 9.236, "c": 12.104, "alpha": 99.62, "beta": 106.99, "gamma": 91.56}, "sites": [["Rb", "2i", 0.0097, 0.4564, 0.2426], ["Rb", "2i", 0.4026, 0.2087, 0.7092], ["H", "2i", 0.0861, 0.8272, 0.5934], ["H", "2i", 0.1207, 0.3694, 0.4984], ["H", "2i", 0.2824, 0.8503, 0.7758], ["H", "2i", 0.1464, 0.9742, 0.7794], ["H", "2i", 0.2406, 0.1133, 0.1312], ["H", "2i", 0.3596, 0.9158, 0.0225], ["B", "2i", 0.0838, 0.146, 0.9738], ["B", "2i", 0.0871, 0.8415, 0.4334], ["B", "2i", 0.0973, 0.8392, 0.2307], ["B", "2i", 0.1335, 0.6723, 0.0578], ["B", "2i", 0.2787, 0.0259, 0.3992], ["B", "2i", 0.3108, 0.5431, 0.5588], ["B", "2i", 0.325, 0.4572, 0.0587], ["B", "2i", 0.4626, 0.2564, 0.3995], ["B", "2i", 0.4891, 0.7415, 0.9689], ["B", "2i", 0.4924, 0.6361, 0.7659], ["O", "2i", 0.007, 0.742, 0.9799], ["O", "2i", 0.02, 0.7873, 0.3166], ["O", "2i", 0.0276, 0.7762, 0.5106], ["O", "2i", 0.0512, 0.1054, 0.8569], ["O", "2i", 0.1991, 0.9093, 0.7266], ["O", "2i", 0.1752, 0.7147, 0.1745], ["O", "2i", 0.1899, 0.4425, 0.4738], ["O", "2i", 0.2106, 0.965, 0.4768], ["O", "2i", 0.205, 0.5529, 0.0057], ["O", "2i", 0.2125, 0.0762, 0.0473], ["O", "2i", 0.2422, 0.9598, 0.2861], ["O", "2i", 0.3403, 0.5445, 0.6753], ["O", "2i", 0.3775, 0.4613, 0.1752], ["O", "2i", 0.3838, 0.3541, 0.9831], ["O", "2i", 0.3893, 0.1537, 0.4476], ["O", "2i", 0.4097, 0.2636, 0.2838], ["O", "2i", 0.4026, 0.6452, 0.5195], ["O", "2i", 0.4154, 0.7276, 0.8509], ["O", "2i", 0.4432, 0.8427, 0.0495]], "relaxed_in": "r²SCAN", "starting_structure": "a measured one from the Crystallography Open Database"}, "ground_state": {"method": "r²SCAN", "program": "our DFT code", "energy_above_hull_meV_per_atom": 0, "magnetic_order": "none"}, "notes_on_the_results": {"notes": ["The remaining notes are on the crystal's structure and ground state.", "The crystal's relaxation moved far from the starting structure."]}, "run_times": {"this_property": ["Our DFT code, r²SCAN single point with Bader charges (74 atoms, 60 k-points): 60 s on 16 vCPUs (AMD EPYC)."]}}